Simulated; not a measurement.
{"formula": "LiPrSn", "space_group": "P6_3mc", "property": "band gap", "method": {"name": "HSE06, without phonons or spin–orbit coupling", "program": "our DFT code", "known_error": "In our tests HSE06 closed several narrow gaps, of up to 0.3 eV, and an optical one of 0.75 eV. A zero can also be false where the real crystal has a lower symmetry."}, "notes": ["The remaining notes are on the crystal's structure and ground state.", "Pr is calculated as trivalent, with its 4f electrons held in the core, so their moment and levels are left out. Its PAW file is pslibrary's, regenerated with an added f projector that was set by agreement with VASP.", "The ground state's values with spin–orbit coupling are our DFT code's without it, plus the changes that VASP finds in r²SCAN, since our DFT code can't add it with our PAW files that hold 4f electrons in the core."], "caution": "Some of these results are doubtful; see the notes after them.", "structure": {"cell": {"a": 9.56, "c": 7.826}, "sites": [["Li", "2b", "1/3", "2/3", 0], ["Li", "6c", 0.1667, 0.8333, 0.3947], ["Pr", "2a", 0, 0, 0.1788], ["Pr", "6c", 0.4898, 0.5102, 0.6837], ["Sn", "2b", "1/3", "2/3", 0.4157], ["Sn", "6c", 0.1667, 0.8333, 0.9476]], "relaxed_in": "r²SCAN", "starting_structure": "a calculated one from the Materials Project"}, "values": {"band_gap_eV": 0.0}, "ground_state": {"method": "r²SCAN", "program": "our DFT code", "energy_above_hull_meV_per_atom": 0, "band_gap_eV": 0.0, "band_gap_with_spin_orbit_eV": 0.0, "magnetic_order_without_4f_moments": "none"}, "notes_on_the_results": {"notes": ["The valence and conduction bands overlap, by at least 0.20 eV.", "With spin–orbit coupling a gap may open where bands touch or cross.", "The remaining notes are on the crystal's structure and ground state.", "Only estimates put some other structures of this formula higher, so one may still be lower. They rest partly on a stored DFT result in VASP's r²SCAN, shifted by a fit to the scale of our DFT code's r²SCAN, and partly on a structure that a learned potential relaxed, and DFT didn't.", "The ground state's bands, in r²SCAN, touch or overlap only slightly, and that functional can close a real gap."]}, "run_times": {"this_property": ["Our DFT code, HSE06 single point with band energies (24 atoms, 36 k-points, bands at 8 k-points): 9.7 min on 32 vCPUs (AMD EPYC)."]}}